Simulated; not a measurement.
{"formula": "U3Fe2C5", "space_group": "I4/mmm", "property": "plasma frequency and Fermi velocity", "method": {"name": "r²SCAN", "program": "The DFT code and BoltzTraP2 26.3.1", "known_error": "In our tests on 28 metals, its plasma frequencies missed the measured ones by 13% in the median and were mostly too high, most of all in the magnets Fe and FeSn, at 1.7 and 2.6 times the measured."}, "notes": ["BoltzTraP2 interpolated the bands from 456 irreducible k-points. The sums over the Fermi surface are at 300 K, without spin–orbit coupling. The plasma frequency is Drude's, unscreened. All electrons are taken to have one mean free path λ, which isn't calculated. Correlations that make electrons heavier are left out.", "In reality an actinide's 5f bands are much changed by spin–orbit coupling and by correlation, which are left out, so these figures are only a rough guide wherever those bands reach the Fermi level.", "These are the figures of the magnetic order that is given, and can change much with that order.", "The remaining notes are on the crystal's structure and ground state.", "r²SCAN puts the magnetic metals Cr, Fe and Co too low in energy beside many of their compounds, so one that has been made can seem unstable, most of all where that element is among its competing phases.", "A partly filled 5f shell has several states in r²SCAN, and a calculation can end in one that is up to 0.1 eV per atom above the lowest, with another gap and another ranking of the magnetic orders. In our tests, r²SCAN's volumes for metals with moments on uranium ran from 4% too small to 7% too large. In our tests against measurement, r²SCAN bound uranium's carbides too weakly, by 0.05 to 0.3 eV per atom, and most where they have least carbon.", "DFT can miss strong correlation in the 5f bands of uranium, so the real states at the Fermi level may be quite different.", "r²SCAN can give a metal moments that are too large, or that the real one lacks, and can choose the wrong order."], "caution": "The crystal's structure or ground state is in some doubt; see the notes after the results.", "structure": {"cell": {"a": 3.49, "c": 20.432}, "sites": [["U", "2a", 0, 0, 0], ["U", "4e", 0, 0, 0.3716], ["Fe", "4d", 0, 0.5, 0.25], ["C", "2b", 0, 0, 0.5], ["C", "4e", 0, 0, 0.1143], ["C", "4e", 0, 0, 0.1855]], "relaxed_in": "r²SCAN", "starting_structure": "a calculated one from the Open Quantum Materials Database"}, "values": {"plasma_frequency_eV": 2.48, "rms_fermi_velocity_1e5_m_per_s": 1.77, "resistivity_times_mean_free_path_1e-16_ohm_m2": 17.2, "lowest_plasma_frequency_eV": 1.23, "highest_plasma_frequency_eV": 2.91, "resistivity_times_mean_free_path_along_best_axis_1e-16_ohm_m2": 13.2, "resistivity_times_mean_free_path_along_worst_axis_1e-16_ohm_m2": 44.0, "spin_polarisation_of_current_percent": 41}, "ground_state": {"method": "r²SCAN", "program": "dft", "energy_above_hull_meV_per_atom": 43, "magnetic_order": "ferrimagnetic", "kind_of_order_is_decided_in_this_method": false}, "notes_on_the_results": {"notes": ["The plasma frequency is 2.91 eV in the ab plane and 1.23 along c, with a root mean square of 2.48.", "The resistivity times λ is 13.2 × 10⁻¹⁶ Ω m² in the ab plane and 44.0 along c, with a harmonic mean of 17.2.", "The mean plasma frequency is 2.08 eV for the majority spin and 1.35 eV for the minority spin, which add in squares. In these sums the two spins have 0.24 and 0.70 states per eV and atom, with root-mean-square velocities of 2.96 and 1.11 × 10⁵ m/s. With one relaxation time, the current's spin polarisation is 41%, in favour of the majority spin.", "The remaining notes are on the crystal's structure and ground state.", "The ground state's moments on uranium are the spins alone, without the orbital moments that spin–orbit coupling brings. The real moments on uranium, and their order, may be quite different, and in many such metals they vanish.", "The magnetic order is undecided, since the lowest states are too close to rank with confidence."]}, "run_times": {"this_property": ["r²SCAN single point with band energies, 5 runs (10 atoms, 800 k-points, spin-polarised): from 37 s (bands at 72 k-points) to 62 s (bands at 320 k-points) on 16 vCPUs (AMD EPYC), summing to 4.2 min.", "BoltzTraP2, band interpolation and Boltzmann transport, 3 runs (10 atoms, 14 bands): from 5 s (72 irreducible k-points) to 9 s (456 irreducible k-points) on 4 vCPUs (Intel Xeon), summing to 19 s.", "Together these used 68 vCPU-minutes."]}}